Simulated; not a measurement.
{"formula": "Ba2BiScO6", "space_group": "Fm-3m", "property": "large polarons", "method": {"name": "r²SCAN, by Fröhlich's model and Feynman's solution of it, from the band masses, the Born charges and the vibrations at Γ", "program": "dft", "known_error": "In our tests on six simple semiconductors and halides, the electrons' coupling lay within 20% of the value that follows from measurements in five (listed by Devreese, arXiv:cond-mat/0004497) and was half of it in CuCl (whose measured phonon we took from memory), and holes, edges of d or f bands and compounds of Pb, Bi or Po weren't tested."}, "notes": ["Spin–orbit coupling is left out. Where an edge is made of the levels of Bi, other than s levels, it can change that carrier's mass severalfold, and the other values change with the mass.", "Masses are in electron masses, at the polar phonons' energy from each band edge, and α is the Fröhlich coupling. The model leaves out short-range forces, which can trap a carrier whatever its α.", "The remaining notes are on the crystal's structure and ground state.", "The gap in r²SCAN is typically 20 to 30% too narrow, by our tests."], "structure": {"cell": {"a": 8.383}, "sites": [["Ba", "8c", 0.25, 0.25, 0.25], ["Bi", "4a", 0, 0, 0], ["Sc", "4b", 0.5, 0.5, 0.5], ["O", "24e", 0.2499, 0, 0]], "relaxed_in": "r²SCAN", "starting_structure": "a calculated one from the Alexandria database"}, "values": {"electron_frohlich_coupling": 2.05, "electron_polaron_binding_meV": 125, "electron_polaron_mass_m_e": 0.81, "hole_frohlich_coupling": 3.75, "hole_polaron_binding_meV": 234, "hole_polaron_mass_m_e": 4.8, "mean_longitudinal_polar_phonon_meV": 59}, "ground_state": {"method": "r²SCAN", "program": "dft", "energy_above_hull_meV_per_atom": 0, "magnetic_order": "none"}, "notes_on_the_results": {"notes": ["ε∞ is 4.64 and ε₀ is 26.8, and 1/ε∞ − 1/ε₀, as a mean over directions, is 0.178. The longitudinal polar modes that screen most lie between 48 and 83 meV.", "Electrons, at X: the conductivity mass is 0.55, and α uses ⟨√m⟩² = 0.55. Summed over the polar modes, α is 2.05, and with a mean phonon of 59 meV the length √(ħ/2mω) is 10.8 Å. The polaron is bound by 125 meV, and its mass is 0.81. Another valley at Γ, 0.09 eV further from the gap, is left out.", "Holes, at Γ: the conductivity mass is 1.9, and α uses ⟨√m⟩² = 1.8, over 3 bands. Summed over the polar modes, α is 3.75, and with a mean phonon of 59 meV the length √(ħ/2mω) is 5.9 Å. The polaron is bound by 234 meV, and its mass is 4.8. The bands' mixing, which is left out, would make the polaron heavier. By direction and band, the masses run from about 0.83 to 15 or more, so one mass stands for them only roughly. So heavy a carrier, with so short a length, may really be a small polaron, which this model doesn't describe. At 0.75 Å⁻¹ from this edge the band is still within 0.05 eV of it, where even the heaviest fitted mass would put it 0.14 eV away. So the band is flatter along that way than the model takes it to be, or has another valley there, and these carriers' values are rough."]}, "run_times": {"this_property": ["r²SCAN DFPT Γ-point phonons, permittivity and Born charges with their ground state (10 atoms, 5×5×5 k-mesh, further k-points of its own for the field's response): 26 s on 16 vCPUs (AMD EPYC).", "r²SCAN single point with band energies, 4 runs (10 atoms, 4×4×4 k-mesh): from 5 s (bands at 2 k-points) to 13 s (bands at 49 k-points) on 4 vCPUs (AMD EPYC), summing to 33 s.", "Together these used 9.1 vCPU-minutes."]}}